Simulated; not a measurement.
{"formula": "CuInHfTe2Se", "space_group": "Cmcm", "property": "refractive index and optical absorption", "method": {"name": "r²SCAN+rVV10 by independent particles, moved to HSE06's gap, without excitons, local fields, phonons or spin–orbit coupling", "program": "dft", "known_error": "In our tests on 54 crystals with direct gaps over 1.2 eV, it missed the refractive index measured below the gap by 3% on average, while Abbe numbers were about a quarter too high, and absorption near the edge was often only half the measured."}, "notes": ["The onsets share the error of HSE06's gap. In our tests on nine compounds of Cu with an early transition metal, HSE06 was usually too wide, by 0.3 eV on average, and in two such oxides of Ag it was within 0.25.", "The remaining notes are on the crystal's structure and ground state.", "The ground state's two gaps alone don't show whether spin–orbit coupling has inverted the bands.", "r²SCAN+rVV10 puts Cu's and Ag's filled d levels too high, so such a compound's gap is typically 0.6 to 1.1 eV too narrow, and can close."], "caution": "Some of these results are doubtful; see the notes after them.", "values": {"refractive_index_at_long_wavelengths": 4.25, "electronic_permittivity": 18.0, "refractive_index_at_589_nm": 4.83, "refractive_index_at_589_nm_by_polarisation": {"along a": 4.82, "along b": 4.72, "along c": 4.95}, "birefringence_at_long_wavelengths": 0.462, "birefringence_at_589_nm": 0.23, "abbe_number": null, "onset_of_direct_absorption_at_1_per_μm_eV": 0.73, "onset_above_band_gap_eV": 0.26, "onset_of_direct_absorption_at_10_per_μm_eV": 0.96, "direct_absorption_at_589_nm_per_μm": 29, "efficiency_of_an_ideal_solar_cell_0.5_μm_thick_by_direct_absorption_percent": 12.3}, "structure": {"cell": {"a": 3.976, "b": 14.861, "c": 10.218}, "sites": [["Cu", "4c", 0, 0.4693, 0.25], ["In", "4c", 0, 0.7329, 0.25], ["Hf", "4a", 0, 0, 0], ["Te", "8f", 0, 0.363, 0.0514], ["Se", "4c", 0, 0.0638, 0.25]], "relaxed_in": "r²SCAN+rVV10", "starting_structure": "a calculated one from the Open Quantum Materials Database"}, "ground_state": {"method": "r²SCAN+rVV10", "program": "dft", "energy_above_hull_meV_per_atom": 87, "magnetic_order": "none"}, "notes_on_the_results": {"notes": ["Every transition is moved up by 0.29 eV, which makes the least direct gap 0.47 eV, as in HSE06. That is also its band gap.", "The transition across r²SCAN+rVV10's least direct gap, at Γ, is weak: its Kane energy 2|p|²/m is 0.47 eV, as a mean over polarisations (0.00 along a, 0.00 along b and 1.4 along c). The first transition at that point whose mean Kane energy is 1 eV or more lies 0.41 eV higher.", "Some polarisation reaches 1 per μm at 0.52 eV, and at 0.77 eV all of them do, a spread of 0.25 eV. By axis, it is first reached at 0.74 eV along a, 0.77 eV along b and 0.52 eV along c.", "Up to 7 eV, the mean ε₂, smoothed by 0.1 eV, has peaks of 12 at 1.1 eV and 18 at 2.4 eV.", "Light of 589 nm lies above the direct gap, so the index there is the real part of a complex one, which we haven't tested and which can change fast with the wavelength. The mean index doesn't rise from 656 nm to 486, where it is 4.65 and 3.86, so it has no Abbe number.", "Sunlight (AM1.5G) offers 66.8 mA/cm² above the band gap of 0.47 eV, of which a film 500 nm thick on a mirror, with no reflection at its front, absorbs 61.3. With only the radiative loss of a perfect absorber with that gap, a film's efficiency would be 12.3%. That is as uncertain as the absorption near the edge.", "The shift exceeds the gap that it corrects, so the strength of the absorption near the edge is uncertain. If p, d or f levels of Te form a band edge, spin–orbit coupling mixes them, which can brighten a weak or forbidden transition, though not one that parity forbids, and can shrink the spread between polarisations.", "Spin–orbit coupling, which is left out, narrows the least direct gap by 0.06 eV, and may move the onsets by as much.", "Spin–orbit coupling may invert these bands, which would make this spectrum's edge false."]}, "run_times": {"this_property": ["HSE06 single point with band energies, 2 runs (12 atoms, 81 k-points): 44 s (bands at 5 k-points) and 61 s (bands at 6 k-points) on 16 vCPUs (AMD EPYC).", "HSE06 single point (12 atoms, 81 k-points): 36 s on 16 vCPUs (AMD EPYC).", "r²SCAN+rVV10 single point with independent-particle optics (12 atoms, 120 k-points, 60-point k-mesh for the optics, 172 bands, k·p interpolation between the k-points): 88 s on 4 vCPUs (AMD EPYC).", "r²SCAN+rVV10 single point with independent-particle optics (12 atoms, 120 k-points, 1 k-point for the optics, 26 empty bands): 48 s on 4 vCPUs (AMD EPYC).", "Together these used 47 vCPU-minutes."]}}